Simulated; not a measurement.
{"formula": "ScMnGe", "space_group": "Pnma", "property": "electric field gradients and quadrupole couplings", "method": {"name": "r²SCAN", "program": "dft", "known_error": "In our tests on 74 crystals, none a known magnet or with a U, 83 quadrupole couplings lay typically 10% from the measured ones, but small ones can be far off, and in four salts with nearly degenerate d orbitals Fe's Mössbauer splittings were mostly 1.6 to 3 times too large."}, "notes": ["The gradients are for atoms at rest. Vzz is the tensor's principal value of largest size. A coupling is the size of eQVzz/h, for the isotope's tabulated quadrupole moment Q (Stone, IAEA, INDC(NDS)-0833, 2021).", "The remaining notes are on the crystal's structure and ground state.", "r²SCAN can give a metal moments that are too large, or that the real one lacks, and can choose the wrong order.", "r²SCAN's large moments on Mn made several metals' volumes over 5% too large in our tests."], "caution": "Some of these results are doubtful; see the notes after them.", "structure": {"cell": {"a": 6.731, "b": 3.939, "c": 7.877}, "sites": [["Sc", "4c", 0.0336, 0.25, 0.1785], ["Mn", "4c", 0.1364, 0.25, 0.5593], ["Ge", "4c", 0.2584, 0.25, 0.872]], "relaxed_in": "r²SCAN", "starting_structure": "a calculated one from the Open Quantum Materials Database"}, "values": {"sites": {"Sc": {"Vzz_1e21_V_per_m2": 0.74, "asymmetry": 0.24, "Vzz_axis": "along b", "isotope": "45Sc", "quadrupole_coupling_size_MHz": 3.93, "highest_NQR_line_MHz": 0.837}, "Mn": {"Vzz_1e21_V_per_m2": 1.31, "asymmetry": 0.86, "isotope": "55Mn", "quadrupole_coupling_size_MHz": 10.5, "highest_NQR_line_MHz": 2.83}, "Ge": {"Vzz_1e21_V_per_m2": 2.53, "asymmetry": 1.0, "isotope": "73Ge", "quadrupole_coupling_size_MHz": 12.0, "highest_NQR_line_MHz": 1.83}}}, "ground_state": {"method": "r²SCAN", "program": "dft", "energy_above_hull_meV_per_atom": 0, "magnetic_order": "antiferromagnetic"}, "notes_on_the_results": {"notes": ["At Mn and Ge, a coarser mesh of k-points may change the gradient by up to a quarter, or by 0.04 × 10²¹ V/m² where it is small.", "The gradients are those of the magnetic state, whose order, uneven filling of the orbitals or slight distortion can give a site a gradient or an asymmetry that the structure's symmetry forbids. Where it makes a site's atoms differ, the largest is given. Vzz runs from +0.37 to +0.74 at Sc, from +0.81 to +1.31 at Mn and from +2.27 to +2.53 at Ge. An NQR line leaves out the hyperfine field of that order, which would split it.", "Where the asymmetry is near 1, Vzz's sign and axis say little.", "The remaining notes are on the crystal's structure and ground state.", "In its magnetic order, a distortion strains the crystal by up to 0.8% and shifts atoms by up to 0.03 Å, which is averaged out in the structure that is given."]}, "run_times": {"this_property": ["r²SCAN single point with electric field gradients, 2 runs (24 atoms, spin-polarised): 96 s (210 k-points) and 3.1 min (448 k-points) on 16 vCPUs (Intel Xeon)."]}}